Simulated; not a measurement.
{"formula": "TiNbFe4", "space_group": "F-43m", "property": "orbital make-up of the electronic states", "method": {"name": "r²SCAN, with Löwdin's projections of the states", "program": "our DFT code", "known_error": "In our tests on 61 crystals, our DFT code and VASP agreed within 0.05 eV on a centre and 1 point on a share nine times in ten, but another choice of orbitals often changes a share by 10 to 60% of itself, and typically moves a centre by 0.1 eV, or by 0.3 for an early metal's d and 0.7 for a metal's p."}, "notes": ["Our DFT code projects the states on free atoms' orbitals, made orthogonal by Löwdin's method, and our own script averages over energy, so counts and shares are approximate.", "A shell's centre is the mean energy of the middle 80% of its filled states, over all its element's atoms, and its marks are the means around their 10% and 90% points. Its count includes its share of the bonds, so a formally empty shell has one too.", "Energies are from the Fermi level, and states are counted down to −12 eV, or −17 for Ti 3d and Nb 4d. A shell may have gaps between its marks, so its centre is a mean and needn't be a level. Weight in a distant band can pull a mark far out, and the centre too.", "Densities of states are of both spins, and are converged to about 5%, except beside narrow peaks and in dips. Those at the Fermi level are averaged over about 0.1 eV, so beside a steep edge they take in its tail.", "The rest of the states lies in shells that aren't named, such as most elements' outer s, or in no orbital, as between the atoms. Most metals' empty p shells aren't projected on, so their neighbours' counts and shares take in part of that weight.", "The remaining notes are on the crystal's structure and ground state.", "r²SCAN puts the magnetic metals Cr, Fe and Co too low in energy beside many of their compounds, so one that has been made can seem unstable, most of all where that element is among its competing phases.", "r²SCAN can give a metal moments that are too large, or that the real one lacks, and can choose the wrong order."], "caution": "The crystal's structure or ground state is in some doubt; see the notes after the results.", "values": {"filled_shells": {"Ti 3d": {"electrons_per_atom": 2.8, "centre_eV": -2.1, "lower_mark_eV": -4.3, "upper_mark_eV": -0.5}, "Nb 4d": {"electrons_per_atom": 4.4, "centre_eV": -2.68, "lower_mark_eV": -4.7, "upper_mark_eV": -0.8}, "Fe 3d": {"electrons_per_atom": 6.7, "centre_eV": -2.75, "lower_mark_eV": -4.6, "upper_mark_eV": -1.1}}, "states_at_the_fermi_level_per_eV_per_atom": 0.82, "mean_states_per_eV_per_atom_in_ranges_from_the_fermi_level": {"−1.5 to 0 eV": 0.89, "−0.3 to 0 eV": 0.71, "0 to 0.3 eV": 1.13, "0 to 1.5 eV": 1.17}, "shares_at_the_fermi_level_percent": {"Fe 3d": 46, "Nb 4d": 24, "Ti 3d": 18, "the rest": 12}, "states_at_the_fermi_level_per_eV_per_atom_of_its_element": {"Ti 3d": 0.89, "Nb 4d": 1.18, "Fe 3d": 0.57}}, "structure": {"cell": {"a": 6.853}, "sites": [["Ti", "4a", 0, 0, 0], ["Nb", "4c", 0.25, 0.25, 0.25], ["Fe", "16e", 0.6252, 0.6252, 0.6252]], "relaxed_in": "r²SCAN", "starting_structure": "a calculated one from the Alexandria database"}, "ground_state": {"method": "r²SCAN", "program": "our DFT code", "energy_above_hull_meV_per_atom": 15, "magnetic_order": "ferrimagnetic"}, "notes_on_the_results": {"notes": ["Within 1.5 eV of the Fermi level the density of states, per eV and atom and averaged over about 0.1 eV, is highest (2.02) at the lower end of that range. Within 1.5 eV of the Fermi level it is lowest (0.28) at −0.70 eV.", "The remaining notes are on the crystal's structure and ground state.", "Learned potentials relaxed some other structures of this formula and put them higher, and DFT didn't calculate them, so one may still be lower."]}, "run_times": {"this_property": ["Our DFT code, r²SCAN single point with density of states (6 atoms, 9×9×9 k-mesh, 17×17×17 k-mesh for the density of states, spin-polarised): 72 s on 4 vCPUs (AMD EPYC)."]}}